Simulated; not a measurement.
{"formula": "Ca4MgSi2N6", "space_group": "Fddd", "property": "point defect", "of": {"defect": "P on Si's site"}, "method": {"name": "r²SCAN supercell at one k-point, searched from several starting structures in PBEsol, corrected for its size, and set against HSE06's band edges", "program": "VASP 6.6.1, with our DFT code for the band edges and the permittivity, and pydefect 0.10.1 for the correction"}, "notes": ["Charges from +1 to −1 were calculated, in a supercell of 78 atoms whose images lie 9.6 Å apart. There, at one mean-value k-point, away from Γ, VASP relaxed eleven defect structures with PBEsol, and then, with r²SCAN, the best at each charge that the defect held. A relaxation stops, often at its first step in the second functional, once it is predicted to gain under 4 meV more in the first or 8 meV in the second, and that gain is counted. One that runs out of steps may have up to 50 meV left. The size correction (after Kumagai and Oba) uses a static permittivity of 13 to 35 by axis.", "The remaining notes are on the crystal's structure and ground state.", "The gap in r²SCAN is typically 20 to 30% too narrow, by our tests."], "caution": "Some of these results are doubtful; see the notes after them.", "structure": {"origin_choice": 2, "cell": {"a": 7.559, "b": 9.624, "c": 19.273}, "sites": [["Ca", "16g", 0.125, 0.125, 0.2876], ["Ca", "16g", 0.125, 0.125, 0.4729], ["Mg", "8a", 0.125, 0.125, 0.125], ["Si", "16e", 0.4682, 0.125, 0.125], ["N", "16f", 0.125, 0.4852, 0.125], ["N", "32h", 0.0884, 0.371, 0.4481]], "relaxed_in": "r²SCAN", "starting_structure": "a guess, made by putting other elements into another crystal's structure, and relaxing or resizing it with learned potentials"}, "values": {"host_band_gap_eV": 3.65, "stable_charges": [1, -1], "further_charges_may_be_stable": true, "transition_levels": [{"charges": "+1/-1", "above_valence_band_eV": 2.97, "below_conduction_band_eV": 0.68}], "formation_energy_with_fermi_level_at_valence_band_top_eV": {"+1": -1.5, "-1": 4.44}, "formation_energy_with_fermi_level_in_mid_gap_eV": 0.33, "growth_for_these_energies": {"favours_the_defect": "most", "chemical_potentials_from_elements_at_0_K_eV": {"P": -2.1, "Si": -2.42}, "in_equilibrium_with": ["solid Ca₅Si₂N₆ from the Materials Project", "solid CaMg₃SiN₄ from the Materials Project", "solid Ca₃PN (structure by analogy)", "solid Ca₂PN₃ from the Materials Project"]}}, "ground_state": {"method": "r²SCAN", "program": "our DFT code", "energy_above_hull_meV_per_atom": 0, "magnetic_order": "none"}, "notes_on_the_results": {"notes": ["Aligned by the mean electrostatic potential, HSE06's valence-band top lies 0.52 eV below r²SCAN's, and its conduction-band bottom 0.07 eV above r²SCAN's, whose gap is 3.05 eV with the supercell's settings. Unless it is said below, a deep level stays put while those edges move, so its depth changes by that edge's shift.", "The level (+1/−1) is where those two charges cross, but the charge 0 may be stable between them, since the search for a trapped electron found only one that has at most a quarter of its orbital on any one atom, and whose depth this method can't give. The charge of −1 may not be stable at all, since the state at a charge of 0 may lie lower.", "At a charge of +1, it has 4 N at 1.63 to 1.69 Å, where Si had 4 N at 1.72 to 1.79 Å. At a charge of −1, it has 3 N at 1.64 to 1.69 Å, where Si had 4 N at 1.72 to 1.79 Å (of which 1 N is now 3.35 Å away), and lies 0.9 Å off the site, and one N atom has moved 0.7 Å away from the defect's site.", "These further numbers aren't settled. A state at a charge of 0 isn't counted, since a carrier might trap itself more deeply. If it is counted, then by r²SCAN's own states, at +1, 0 and −1, the metastable (+1/0) lies 0.08 eV below the conduction-band bottom. At a charge of 0 the search for a trapped electron found one that is bound by 0.35 eV, but only 15% of it lies on its leading atom. The distortion that traps the electron costs 0.76 eV, so that its light would peak at 2.54 eV.", "N₂ is taken as no richer than at 1000 K and 1 bar, and all else is at 0 K. With the Fermi level less than 1.50 eV above the valence-band top its energy is below zero, so it would form until it had pushed the Fermi level back.", "Only the nearest neighbours are listed, so longer bonds may be left out. HSE06 often makes so wide a gap too narrow, by a few tenths of an eV or, in the widest, by over 2 eV, so levels may lie further from one edge or both than is given, and one just inside the true gap may be missed. The edges' error also passes into the formation energies of charged states, and of those with a shallow or localised carrier."], "on_the_method": {"known_error": "Twenty donors' levels were 0.15 eV from measured ones on average, but the seven deeper than 0.1 eV were 0.4 off and the worst 1.4; formation energies were 0.5 eV off for Schottky and Frenkel pairs, nearly all in halides, and a like calculation of neutral oxygen vacancies was 0.8 eV off."}}, "run_times": {"this_property": ["Our DFT code, r²SCAN single point (26 atoms, 32 k-points): 11 s on 4 vCPUs (AMD EPYC).", "Our DFT code, HSE06 single point with band energies (26 atoms, 3×3×3 k-mesh, bands at 4 k-points): 97 s on 16 vCPUs (AMD EPYC).", "Our DFT code, r²SCAN single point with band energies (26 atoms, 63 k-points, bands at 4 k-points): 18 s on 4 vCPUs (AMD EPYC).", "Our DFT code, r²SCAN DFPT Γ-point phonons, permittivity and Born charges with their ground state (26 atoms, 32 k-points, further k-points of its own for the field's response): 43 s on 16 vCPUs (AMD EPYC).", "pydefect, finite-size charge corrections, 18 runs: 2 to 6 s each on 4 vCPUs (AMD EPYC), summing to 59 s.", "Its runs, timed or not, include those on the perfect crystal, and any on an element, but not those behind its hull of competing phases."]}}